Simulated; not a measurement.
{"formula": "GeTeCl2", "space_group": "Pnna", "property": "electric field gradients and quadrupole couplings", "method": {"name": "r²SCAN+rVV10", "program": "dft", "known_error": "In our tests on 74 crystals, 83 quadrupole couplings of various elements lay typically 10% from the measured ones, and within 25% four times in five, though small ones can be far off."}, "notes": ["The gradients are for atoms at rest. Vzz is the tensor's principal value of largest size. A coupling is the size of eQVzz/h, for the isotope's tabulated quadrupole moment Q (Stone, IAEA, INDC(NDS)-0833, 2021).", "Spin–orbit coupling is left out, which can move the gradients at and beside Te. In our tests it moved some heavy elements' by next to nothing, and Bi's in Bi₂Se₃ by over half.", "The remaining notes are on the crystal's structure and ground state.", "The gap of a halide in r²SCAN+rVV10 is typically 25 to 35% too narrow, by our tests."], "structure": {"cell": {"a": 6.063, "b": 5.791, "c": 14.418}, "sites": [["Ge", "4c", 0.25, 0, 0.1648], ["Te", "4d", 0.5356, 0.25, 0.25], ["Cl", "8e", 0.049, 0.2204, 0.0789]], "relaxed_in": "r²SCAN+rVV10", "starting_structure": "a calculated one from the Alexandria database"}, "values": {"sites": {"Ge": {"Vzz_1e21_V_per_m2": -4.82, "asymmetry": 0.71, "isotope": "73Ge", "quadrupole_coupling_size_MHz": 22.8, "highest_NQR_line_MHz": 3.64}, "Te": {"Vzz_1e21_V_per_m2": -80.2, "asymmetry": 0.24}, "Cl": {"Vzz_1e21_V_per_m2": 23.9, "asymmetry": 0.09, "Vzz_axis": "towards a neighbouring Ge", "isotope": "35Cl", "quadrupole_coupling_size_MHz": 47.2, "highest_NQR_line_MHz": 23.6}}}, "ground_state": {"method": "r²SCAN+rVV10", "program": "dft", "energy_above_hull_meV_per_atom": 36, "magnetic_order": "none"}, "notes_on_the_results": {"notes": ["Among the atoms of Cl, Vzz lies along 4 different directions.", "By Löwdin's projections, Cl's p orbital along the axis of Vzz holds 1.50 electrons, and the two across it 1.92 each on average. These counts move charge from anions to cations, so they compare only between sites with like neighbours, and to about 0.03 electron. In our tests such counts followed large changes of a gradient, but not always those of about 10%."]}, "run_times": {"this_property": ["r²SCAN+rVV10 single point with electric field gradients (16 atoms, 80 k-points): 15 s on 16 vCPUs (Intel Xeon).", "r²SCAN+rVV10 single point (16 atoms, 80 k-points): 14 s on 16 vCPUs (Intel Xeon).", "Together these used 7.7 vCPU-minutes."]}}